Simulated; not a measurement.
{"series": "Ru(Me-amd)2(CO)2* → Ru(Me-amd)2(CO)* + CO* (Me-amd is N,N'-dimethylacetamidinate, C4H9N2) on Ru(10-15)", "what_changes": "the layer that covers the face", "about": "These values are gathered from the members' own records, and the series may have further members that aren't given here. A pair of members is compared in the methods that have both. The methods disagree on it if two put it in opposite orders, each by more than any stated margin, and it's otherwise too close to tell if one is within that margin. Signs are counted likewise. A percentage is null where the mean size is within the margin. Agreement between methods doesn't show that they're right.", "quantities": [{"quantity": "the top above the free molecule, in eV", "methods_and_checks": ["Plane-wave PAW DFT. rev-vdW-DF2 made the structures and vibrations, from starts that learned potentials proposed, and r²SCAN+rVV10, optB88-vdW and RPBE are single points on those structures. optB88-vdW is close kin to rev-vdW-DF2, so their agreement shows little. RPBE has no dispersion, so it binds large fragments too weakly, to the slab and to each other. A star marks what is adsorbed. Energies are electronic, with no zero-point energy unless they say so. PET-MAD ran with D3 dispersion. A covered cell keeps its whole layer, and no barrier to getting through that is counted. Against 15 barriers of small molecules on Ru, Rh, Ir and NiAl, derived from measurements (three are those of functionals that match molecular beams, one of them RPBE), the mean absolute error was 0.41 eV (46% of the mean size) in rev-vdW-DF2, 0.50 (55%) in r²SCAN+rVV10, 0.35 (39%) in optB88-vdW and 0.16 (18%) in RPBE. On average rev-vdW-DF2 put the 7 from the gas 0.56 eV (77%) too low, the 5 splittings on the surface 0.29 eV (31%) too low and the 3 recombinations 0.28 eV (22%) too high. In rev-vdW-DF2, 29 differences between them of over 0.2 eV (0.87 on average) were 58% off, and 86% had the right sign. So rev-vdW-DF2 missed our pass mark (0.2 eV and 25%, with differences under 50% off and 85% right in sign). RPBE met it. Trends between faces are barely tested. No measured case had a halogen, a precursor or a large ligand, or was on Mo or a silicide. That check is of clean faces. Among spectators only two values were checked, water's binding among O on Ru and CO's barrier to burning among O on Rh (with 0.44 of a layer, against the measured 0.5), and the mean absolute error was 0.18 eV (20% of the mean size) in rev-vdW-DF2, 0.33 (37%) in r²SCAN+rVV10, 0.18 (21%) in optB88-vdW and 0.27 (30%) in RPBE. These are too few for a pass."], "members": [{"member": "none", "rev-vdW-DF2": -5.22, "r²SCAN+rVV10": -5.89, "optB88-vdW": -5.06, "RPBE": -1.39}, {"member": "Me-amd*, 3 in the cell, or 1.8 a nm² (Me-amd is N,N'-dimethylacetamidinate, C4H9N2)", "note": "Its own record lists doubts.", "rev-vdW-DF2": -3.54, "r²SCAN+rVV10": -4.2, "optB88-vdW": -3.5, "RPBE": 1.7}, {"member": "Al*, 10 in the cell, or 5.9 a nm²", "note": "On the lowest proposed path DFT couldn't converge this step's saddle, so the barrier is only an estimate, which may be too high or too low. Its own record lists doubts.", "rev-vdW-DF2": -3.77, "r²SCAN+rVV10": -4.29, "optB88-vdW": -3.86, "RPBE": -0.76}, {"member": "CH3*, 10 in the cell, or 5.9 a nm²", "note": "Its own record lists doubts. ", "rev-vdW-DF2": -1.59, "r²SCAN+rVV10": -2.12, "optB88-vdW": -1.64, "RPBE": 3.82}, {"member": "CO*, 10 in the cell, or 5.9 a nm²", "note": "Its own record lists doubts.", "rev-vdW-DF2": -4.68, "r²SCAN+rVV10": -5.52, "optB88-vdW": -4.52, "RPBE": 1.02}, {"member": "NH*, 10 in the cell, or 5.9 a nm²", "note": "Its own record lists doubts. ", "rev-vdW-DF2": -2.55, "r²SCAN+rVV10": -3.23, "optB88-vdW": -2.49, "RPBE": 1.66}, {"member": "O*, 10 in the cell, or 5.9 a nm²", "note": "On the lowest proposed path DFT couldn't converge this step's saddle, so the barrier is only an estimate, which may be too high or too low. Its own record lists doubts. ", "rev-vdW-DF2": -3.25, "r²SCAN+rVV10": -3.81, "optB88-vdW": -3.38, "RPBE": 0.74}, {"member": "Si*, 10 in the cell, or 5.9 a nm²", "note": "The Ru–C distance is already 2.79 Å in the minimum before this saddle, which is past what counts as a bond. Its own record lists doubts.", "rev-vdW-DF2": -3.88, "r²SCAN+rVV10": -4.41, "optB88-vdW": -3.87, "RPBE": -0.74}, {"member": "B*, 18 in the cell, or 10.6 a nm²", "note": "Its own record lists doubts.", "rev-vdW-DF2": -3.02, "r²SCAN+rVV10": -3.41, "optB88-vdW": -2.92, "RPBE": -0.24}, {"member": "H*, 20 in the cell, or 11.8 a nm²", "note": "Its own record lists doubts.", "rev-vdW-DF2": -3.81, "r²SCAN+rVV10": -4.52, "optB88-vdW": -3.42, "RPBE": 0.48}], "agreement": {"margin": 0.05, "all methods but RPBE": {"on_each_member's_sign": {"agree": 10, "disagree": 0}, "on_each_pair's_order": {"agree": 40, "disagree": 3, "too_close_to_tell": 2}}, "all methods": {"on_each_member's_sign": {"agree": 4, "disagree": 6}, "on_each_pair's_order": {"agree": 30, "disagree": 12, "too_close_to_tell": 3}}, "r²SCAN+rVV10 against rev-vdW-DF2": {"on_each_member's_sign": {"agree": 10, "disagree": 0}, "on_each_pair's_order": {"agree": 43, "disagree": 1, "too_close_to_tell": 1}, "mean_difference": -0.609, "mean_absolute_difference_as_percent_of_the_mean_size": 17.2, "mean_absolute_difference_in_changes_between_members_as_percent_of_their_mean_size": 12.4}, "optB88-vdW against rev-vdW-DF2": {"on_each_member's_sign": {"agree": 10, "disagree": 0}, "on_each_pair's_order": {"agree": 41, "disagree": 1, "too_close_to_tell": 3}, "mean_difference": 0.065, "mean_absolute_difference_as_percent_of_the_mean_size": 3.4, "mean_absolute_difference_in_changes_between_members_as_percent_of_their_mean_size": 14.4}, "RPBE against rev-vdW-DF2": {"on_each_member's_sign": {"agree": 4, "disagree": 6}, "on_each_pair's_order": {"agree": 33, "disagree": 9, "too_close_to_tell": 3}, "mean_difference": 4.16, "mean_absolute_difference_as_percent_of_the_mean_size": 117.8, "mean_absolute_difference_in_changes_between_members_as_percent_of_their_mean_size": 102.6}}}]}